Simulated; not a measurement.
{"material": "amorphous Nb₀.₉Hf₀.₁O₂.₄₅ on monolayer WS₂", "family": "amorphous insulators on monolayer channels", "design": {"channel": "WS2", "host": "Nb", "guest": "Hf", "share": 0.1, "nitrogen": 0}, "what": "one periodic stack of amorphous Nb₀.₉Hf₀.₁O₂.₄₅ and monolayer WS₂, with two interfaces", "formula": "Hf3Nb28W12H8O80S24", "method": "A stack is periodic, with one perfect trigonal prismatic sheet of 12 formula units between the two faces of a film of the insulator. The film was melted and quenched alone by the learned potential PET-MAD, with every mass set to 25 u, and four hydrogens on each face, which extra anions balance (two H₂O in an oxide). Restraints kept it within 21 Å, the anions apart, and each hydrogen on an anion near its face. That potential, with D3's dispersion, laid the sheet on the film and set the stack's height. Then r²SCAN+rVV10 relaxed its atoms for up to about eight steps at Γ, and r²SCAN at one other k-point lined up the sheet and the film's middle by the potentials at their atoms. The insulator's edges are medians over 6 cells of the glass alone, which PET-MAD quenched and r²SCAN relaxed. They are from PBE0 with 1/ε∞ of exact exchange, in one snapshot of PET-MAD's zero-point and 300 K vibrations. The sheet is cut from the 2H crystal, as r²SCAN+rVV10 relaxes that. Its edges are the free sheet's in HSE06, each moved as spin–orbit coupling moves r²SCAN's. The code is our DFT code, but for the crystal, the spin–orbit shifts and the glass's ε∞, which are VASP's.", "check_against_measurements": {"summary": "This method failed its check, against 20 barriers for holes by photoemission on MoS₂ and WS₂ of one or more layers. A change of insulator was 1.31 eV off (root mean square), where 0.5 was allowed and predicting no change gives 1.28. The values were 1.0 eV off, and the worst, one each of TiO₂ and ZnO, 2.5 eV. Three changes of channel on silica were 0.95 eV off, against 0.57. Six conduction edges by internal photoemission were from 0.4 eV too low to 1.4 eV too high. These figures are from before hydrogen was tethered to the anions in the melt. The channel's gap, which the barrier for electrons subtracts, is unchecked, as are the density, the permittivity and the bonds.", "properties": {}}, "caveats": ["The barriers rest on the dipoles of the film's faces, which the potential and the assumed amount of hydrogen set, and the standard errors leave that out. The potential feels no long-range field, and nothing keeps a film unpolarised. So a stack's barriers are for the film's middle, between faces whose own can differ by 2 eV. An insulator that is grown on a sheet may meet it quite differently, and its screening of the sheet's gap isn't included.", "A stack has a gap if r²SCAN gives it over 0.3 eV at its one k-point. The others are averaged in, and the mean is unsound if they are the majority.", "By our own rule, a cell is partly crystallised if its cations' strongest Bragg peak is over half a perfect crystal's. Glassy ones have 0.15 to 0.4 of it, and some lie between.", "The hybrid's gaps of these glasses can miss those of real films by about 2 eV either way. Silica's is 9.9 eV against a measured 8.9 (Afanas'ev and Stesmans, 2000).", "The quick quench leaves defects in some films, such as molecules of water, or silicon with under four anions."], "this_stack": {"electron_barrier_ev": -0.536, "hole_barrier_ev": 3.802, "r2scan_gap_at_one_k_point_ev": 0.885}, "mean_of_all_stacks": {"electron_barrier_ev": 0.0, "hole_barrier_ev": 3.264, "percent_with_a_gap": 100.0}, "partly_crystallised": false, "strongest_bragg_peak_of_the_cations": 0.28, "closest_pair_across_without_hydrogen": {"atoms": "S–O", "angstrom": 2.76}, "hydrogens_on_no_anion": 0, "oxygens_with_two_or_more_hydrogens": 1, "quench_ps": 14.4, "structure_from_learned_potential": {"lattice_angstrom": [[10.97, 0.0, 0.0], [-5.485, 9.5, 0.0], [0.0, 0.0, 27.237]], "sites_fractional": [["W", 0.174, 0.6633, 0.0538], ["S", 0.8404, 0.3288, 0.9966], ["S", 0.8391, 0.3284, 0.1106], ["W", 0.3404, 0.996, 0.054], ["S", 0.0072, 0.6626, 0.9965], ["S", 0.0069, 0.6636, 0.1105], ["W", 0.1744, 0.1629, 0.0544], ["S", 0.8396, 0.8296, 0.9971], ["S", 0.8409, 0.8288, 0.1118], ["W", 0.3413, 0.4958, 0.0543], ["S", 0.0068, 0.1622, 0.9973], ["S", 0.0079, 0.1642, 0.1118], ["W", 0.5077, 0.8291, 0.0545], ["S", 0.1744, 0.4961, 0.9969], ["S", 0.1739, 0.4968, 0.1109], ["W", 0.5065, 0.329, 0.0543], ["S", 0.1745, 0.9966, 0.9966], ["S", 0.174, 0.9958, 0.1115], ["W", 0.6735, 0.6622, 0.0545], ["S", 0.3404, 0.3294, 0.9969], ["S", 0.3405, 0.3297, 0.1119], ["W", 0.8413, 0.9959, 0.0551], ["S", 0.5073, 0.663, 0.9971], ["S", 0.5069, 0.6627, 0.1119], ["W", 0.6735, 0.1619, 0.054], ["S", 0.3419, 0.8296, 0.9969], ["S", 0.34, 0.8292, 0.1113], ["W", 0.8401, 0.4958, 0.0538], ["S", 0.5074, 0.1622, 0.9967], ["S", 0.5072, 0.1624, 0.1113], ["W", 0.0072, 0.83, 0.0538], ["S", 0.6733, 0.4958, 0.9969], ["S", 0.6743, 0.4955, 0.1115], ["W", 0.007, 0.3292, 0.0541], ["S", 0.676, 0.9957, 0.9981], ["S", 0.6739, 0.9966, 0.112], ["O", 0.7339, 0.7263, 0.2807], ["Nb", 0.8185, 0.053, 0.5382], ["Nb", 0.8176, 0.9371, 0.7678], ["O", 0.5262, 0.4394, 0.4377], ["O", 0.4784, 0.2515, 0.7389], ["O", 0.983, 0.0449, 0.5092], ["O", 0.8325, 0.3252, 0.2878], ["O", 0.7137, 0.0061, 0.6481], ["Nb", 0.0766, 0.982, 0.6581], ["O", 0.2004, 0.4992, 0.5786], ["O", 0.2299, 0.1647, 0.2842], ["O", 0.9719, 0.4878, 0.1988], ["O", 0.2685, 0.6802, 0.3649], ["Nb", 0.3786, 0.0505, 0.7151], ["O", 0.7904, 0.749, 0.7877], ["O", 0.2917, 0.444, 0.3526], ["Nb", 0.1489, 0.0757, 0.7803], ["O", 0.2242, 0.3835, 0.6736], ["O", 0.9311, 0.9737, 0.4196], ["O", 0.7124, 0.9926, 0.3716], ["O", 0.2596, 0.3023, 0.5754], ["O", 0.5091, 0.7404, 0.421], ["Nb", 0.6383, 0.2692, 0.7763], ["O", 0.6708, 0.0866, 0.5526], ["O", 0.3897, 0.0301, 0.5496], ["Nb", 0.8797, 0.7074, 0.5863], ["O", 0.6869, 0.7883, 0.7093], ["O", 0.7893, 0.0456, 0.2853], ["Nb", 0.7857, 0.1895, 0.6819], ["O", 0.2045, 0.6769, 0.2627], ["O", 0.8901, 0.6881, 0.5195], ["O", 0.692, 0.7255, 0.4684], ["O", 0.4985, 0.7231, 0.6184], ["Nb", 0.9879, 0.4911, 0.2677], ["O", 0.3014, 0.4304, 0.8694], ["Nb", 0.295, 0.9207, 0.6098], ["Nb", 0.103, 0.0793, 0.337], ["Nb", 0.8259, 0.6745, 0.3324], ["O", 0.9772, 0.9005, 0.3202], ["O", 0.5548, 0.3423, 0.5713], ["Hf", 0.3153, 0.5905, 0.2997], ["Nb", 0.3274, 0.736, 0.4271], ["O", 0.2001, 0.0844, 0.3932], ["O", 0.9513, 0.3029, 0.6545], ["O", 0.8316, 0.0879, 0.7306], ["O", 0.426, 0.7926, 0.5128], ["O", 0.6988, 0.2502, 0.3788], ["O", 0.6743, 0.4538, 0.7935], ["Hf", 0.8342, 0.201, 0.3424], ["O", 0.1995, 0.0579, 0.8465], ["Nb", 0.6559, 0.4303, 0.632], ["O", 0.6848, 0.6292, 0.608], ["O", 0.0778, 0.8509, 0.599], ["Nb", 0.3624, 0.2149, 0.5594], ["O", 0.5797, 0.2182, 0.4688], ["O", 0.714, 0.0059, 0.4735], ["O", 0.4476, 0.005, 0.6541], ["O", 0.6679, 0.9184, 0.8072], ["Nb", 0.1532, 0.3897, 0.4], ["Nb", 0.3776, 0.6627, 0.5637], ["O", 0.9446, 0.7214, 0.3939], ["Nb", 0.6889, 0.8236, 0.6415], ["O", 0.2721, 0.752, 0.5921], ["O", 0.9712, 0.0394, 0.8097], ["O", 0.8589, 0.54, 0.6078], ["O", 0.1265, 0.2503, 0.4428], ["Nb", 0.3424, 0.351, 0.7104], ["O", 0.6248, 0.1829, 0.8371], ["O", 0.5366, 0.062, 0.7494], ["O", 0.7194, 0.7655, 0.3679], ["Nb", 0.6917, 0.8639, 0.3094], ["O", 0.7678, 0.889, 0.5717], ["O", 0.0217, 0.1917, 0.3496], ["O", 0.4526, 0.558, 0.5281], ["Nb", 0.9867, 0.6948, 0.4567], ["O", 0.2899, 0.5329, 0.4479], ["O", 0.2387, 0.2717, 0.775], ["Hf", 0.5289, 0.0312, 0.4968], ["Nb", 0.1162, 0.0693, 0.4612], ["O", 0.4748, 0.3823, 0.659], ["O", 0.2545, 0.9721, 0.7692], ["O", 0.1019, 0.8905, 0.4708], ["O", 0.3593, 0.8598, 0.8308], ["O", 0.1377, 0.6641, 0.4579], ["O", 0.9392, 0.6242, 0.2944], ["O", 0.2952, 0.1747, 0.4954], ["Nb", 0.1112, 0.3186, 0.6078], ["O", 0.0018, 0.9599, 0.7271], ["Nb", 0.6717, 0.5919, 0.7511], ["O", 0.9618, 0.2327, 0.5625], ["Nb", 0.5527, 0.9791, 0.8405], ["Nb", 0.7415, 0.886, 0.4245], ["O", 0.2463, 0.1372, 0.7034], ["O", 0.7041, 0.5025, 0.3595], ["O", 0.0508, 0.1237, 0.6345], ["Nb", 0.6647, 0.3634, 0.4201], ["O", 0.4749, 0.5197, 0.7453], ["O", 0.4109, 0.9283, 0.4358], ["O", 0.9843, 0.379, 0.3843], ["O", 0.8824, 0.8404, 0.6442], ["O", 0.8261, 0.4881, 0.4507], ["O", 0.1127, 0.4333, 0.2845], ["O", 0.5717, 0.9523, 0.9013], ["O", 0.7949, 0.3024, 0.7419], ["O", 0.6798, 0.2799, 0.6543], ["O", 0.7357, 0.5469, 0.6962], ["O", 0.3955, 0.5155, 0.2521], ["O", 0.504, 0.7836, 0.2981], ["O", 0.2665, 0.0948, 0.613], ["Nb", 0.501, 0.582, 0.4612], ["O", 0.2032, 0.9, 0.6778], ["H", 0.2256, 0.7724, 0.267], ["H", 0.2825, 0.2642, 0.2766], ["H", 0.0576, 0.5212, 0.18], ["H", 0.4937, 0.5531, 0.2449], ["H", 0.2988, 0.5139, 0.8607], ["H", 0.2857, 0.3807, 0.8387], ["H", 0.3009, 0.8827, 0.8097], ["H", 0.1472, 0.0687, 0.8729]]}, "structure_after_r2scan": {"lattice_angstrom": [[10.97, 0.0, 0.0], [-5.485, 9.5, 0.0], [0.0, 0.0, 27.237]], "sites_fractional": [["W", 0.1766, 0.6725, 0.0469], ["S", 0.8427, 0.338, 0.9893], ["S", 0.8419, 0.3377, 0.1042], ["W", 0.3432, 0.0051, 0.047], ["S", 0.01, 0.6723, 0.9892], ["S", 0.0097, 0.6728, 0.1043], ["W", 0.1771, 0.1725, 0.0473], ["S", 0.8429, 0.8393, 0.9897], ["S", 0.8435, 0.838, 0.105], ["W", 0.3438, 0.5054, 0.0473], ["S", 0.0098, 0.1714, 0.9898], ["S", 0.0108, 0.173, 0.1052], ["W", 0.5103, 0.8388, 0.0473], ["S", 0.1768, 0.5052, 0.9896], ["S", 0.1761, 0.5055, 0.1046], ["W", 0.5099, 0.3386, 0.0471], ["S", 0.1767, 0.0059, 0.9894], ["S", 0.1765, 0.0051, 0.1047], ["W", 0.6764, 0.672, 0.0472], ["S", 0.3435, 0.3389, 0.9896], ["S", 0.3438, 0.3389, 0.105], ["W", 0.844, 0.0056, 0.048], ["S", 0.5099, 0.6724, 0.9895], ["S", 0.5102, 0.672, 0.1049], ["W", 0.6763, 0.1716, 0.0473], ["S", 0.3438, 0.8387, 0.9895], ["S", 0.3431, 0.8386, 0.1048], ["W", 0.8432, 0.5054, 0.0468], ["S", 0.5099, 0.1717, 0.9894], ["S", 0.5094, 0.1716, 0.1047], ["W", 0.0099, 0.8389, 0.0469], ["S", 0.6762, 0.5054, 0.9894], ["S", 0.6769, 0.5052, 0.1047], ["W", 0.0094, 0.3382, 0.047], ["S", 0.6789, 0.0063, 0.9908], ["S", 0.6765, 0.0054, 0.1054], ["O", 0.7218, 0.7181, 0.2857], ["Nb", 0.8109, 0.0524, 0.5385], ["Nb", 0.803, 0.9279, 0.7656], ["O", 0.5281, 0.4403, 0.4408], ["O", 0.4767, 0.2458, 0.7468], ["O", 0.9551, 0.0345, 0.5012], ["O", 0.8421, 0.3282, 0.2905], ["O", 0.7247, 0.0129, 0.6438], ["Nb", 0.0776, 0.983, 0.6602], ["O", 0.1951, 0.4994, 0.5766], ["O", 0.2233, 0.1478, 0.2911], ["O", 0.969, 0.4925, 0.1985], ["O", 0.2654, 0.6594, 0.3703], ["Nb", 0.3691, 0.0469, 0.7224], ["O", 0.7871, 0.7403, 0.7847], ["O", 0.2959, 0.4393, 0.352], ["Nb", 0.1398, 0.0814, 0.7824], ["O", 0.234, 0.3981, 0.6733], ["O", 0.9468, 0.9821, 0.4111], ["O", 0.7194, 0.9943, 0.3763], ["O", 0.2656, 0.3079, 0.5788], ["O", 0.5194, 0.7469, 0.4257], ["Nb", 0.6324, 0.25, 0.7837], ["O", 0.6734, 0.1008, 0.5513], ["O", 0.3918, 0.0293, 0.554], ["Nb", 0.8896, 0.6984, 0.5899], ["O", 0.6925, 0.8038, 0.7061], ["O", 0.7847, 0.0417, 0.289], ["Nb", 0.7857, 0.1866, 0.6792], ["O", 0.1998, 0.6796, 0.2706], ["O", 0.8931, 0.6742, 0.5239], ["O", 0.7075, 0.7301, 0.4702], ["O", 0.4983, 0.7091, 0.6205], ["Nb", 0.9933, 0.4936, 0.2664], ["O", 0.3242, 0.4351, 0.8656], ["Nb", 0.301, 0.9228, 0.6147], ["Nb", 0.0931, 0.0662, 0.3428], ["Nb", 0.8231, 0.6708, 0.3333], ["O", 0.9719, 0.8893, 0.3215], ["O", 0.5564, 0.341, 0.574], ["Hf", 0.3157, 0.5872, 0.3007], ["Nb", 0.3326, 0.7334, 0.4308], ["O", 0.2051, 0.0788, 0.3973], ["O", 0.957, 0.308, 0.6561], ["O", 0.8225, 0.0824, 0.7304], ["O", 0.4146, 0.7852, 0.5148], ["O", 0.7052, 0.2486, 0.3823], ["O", 0.6794, 0.4385, 0.8032], ["Hf", 0.8408, 0.2036, 0.3439], ["O", 0.2049, 0.0938, 0.8477], ["Nb", 0.6545, 0.4272, 0.635], ["O", 0.6915, 0.6248, 0.6114], ["O", 0.0859, 0.8412, 0.6026], ["Nb", 0.3625, 0.2145, 0.5628], ["O", 0.5704, 0.2167, 0.4697], ["O", 0.7014, 0.0014, 0.4746], ["O", 0.4478, 0.0125, 0.6616], ["O", 0.6494, 0.8961, 0.8035], ["Nb", 0.1642, 0.3953, 0.4011], ["Nb", 0.376, 0.6571, 0.565], ["O", 0.9456, 0.7138, 0.396], ["Nb", 0.6897, 0.8191, 0.6385], ["O", 0.2942, 0.7591, 0.6016], ["O", 0.959, 0.029, 0.809], ["O", 0.8624, 0.5315, 0.614], ["O", 0.1344, 0.2522, 0.4435], ["Nb", 0.339, 0.3541, 0.7125], ["O", 0.6249, 0.1601, 0.843], ["O", 0.5129, 0.0418, 0.7598], ["O", 0.7234, 0.7675, 0.3728], ["Nb", 0.6875, 0.8628, 0.3149], ["O", 0.7482, 0.8813, 0.5682], ["O", 0.0277, 0.1942, 0.3487], ["O", 0.4648, 0.5642, 0.5314], ["Nb", 0.9864, 0.6876, 0.4584], ["O", 0.3014, 0.5326, 0.4509], ["O", 0.2199, 0.2777, 0.7726], ["Hf", 0.5257, 0.0349, 0.4971], ["Nb", 0.1149, 0.0669, 0.4609], ["O", 0.4736, 0.3711, 0.663], ["O", 0.2349, 0.9686, 0.774], ["O", 0.0883, 0.8849, 0.4742], ["O", 0.3375, 0.8428, 0.8356], ["O", 0.1413, 0.6635, 0.4606], ["O", 0.9304, 0.6173, 0.2951], ["O", 0.2846, 0.1645, 0.5006], ["Nb", 0.1108, 0.3197, 0.6089], ["O", 0.9983, 0.9598, 0.7259], ["Nb", 0.6702, 0.5664, 0.7596], ["O", 0.9668, 0.2283, 0.5635], ["Nb", 0.5349, 0.9535, 0.8414], ["Nb", 0.7573, 0.8939, 0.4285], ["O", 0.2472, 0.1407, 0.7069], ["O", 0.7018, 0.4984, 0.3631], ["O", 0.0587, 0.1311, 0.6375], ["Nb", 0.6666, 0.3635, 0.4203], ["O", 0.4803, 0.5161, 0.7477], ["O", 0.4088, 0.9253, 0.4366], ["O", 0.9939, 0.3811, 0.3856], ["O", 0.8875, 0.8469, 0.6388], ["O", 0.8265, 0.4831, 0.4529], ["O", 0.119, 0.4333, 0.279], ["O", 0.5574, 0.9123, 0.8996], ["O", 0.776, 0.2815, 0.7432], ["O", 0.6806, 0.2751, 0.6544], ["O", 0.7294, 0.5327, 0.7014], ["O", 0.4098, 0.5335, 0.2525], ["O", 0.4999, 0.7854, 0.3057], ["O", 0.2645, 0.0934, 0.6157], ["Nb", 0.5125, 0.5873, 0.464], ["O", 0.201, 0.9026, 0.6821], ["H", 0.2172, 0.7735, 0.276], ["H", 0.2814, 0.2464, 0.2831], ["H", 0.0356, 0.4921, 0.1753], ["H", 0.5061, 0.5649, 0.2442], ["H", 0.2926, 0.5018, 0.8704], ["H", 0.283, 0.3906, 0.8346], ["H", 0.2823, 0.8697, 0.8146], ["H", 0.1615, 0.1046, 0.8769]]}, "definitions": "The barrier for holes is the channel's valence edge less the insulator's, and that for electrons is the insulator's conduction edge less the channel's. By our own rule, the glass's valence edge passes over one filled level for every 20 anions, which in oxides usually puts it 0.2 to 0.7 eV under the highest, and with nitrogen can put it further. Its conduction edge passes over up to as many empty levels that are spread over fewer than ten atoms.", "run_times": ["r²SCAN and HSE06 on the channel in our DFT code, 2 runs (3 to 12 atoms): 22 to 28 s each on 16 vCPUs (AMD EPYC, Intel Xeon).", "melt, quench and vibrations of the glass with PET-MAD, 6 runs (100 atoms): 1,700 to 2,120 s each on 4 vCPUs (AMD EPYC).", "r²SCAN relaxation of the glass in our DFT code, 6 runs (100 atoms): 446 to 1,122 s each on 16 vCPUs (AMD EPYC, Intel Xeon).", "levels of the glass in our DFT code, once with HSE06 and twice with dielectric-dependent PBE0, 6 runs (100 atoms): 338 to 763 s each on 16 vCPUs (AMD EPYC, Intel Xeon).", "melt and quench of the film with PET-MAD, 16 runs (119 atoms): 1,902 to 2,332 s each on 4 vCPUs (AMD EPYC).", "relaxation of the sheet on the film with PET-MAD and D3, 16 runs (155 atoms): 352 to 698 s each on 4 vCPUs (AMD EPYC).", "r²SCAN+rVV10 relaxation of the stack in our DFT code, 16 runs (155 atoms): 66 to 136 s each on 16 vCPUs (AMD EPYC)."]}